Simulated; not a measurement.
{"formula": "Mn3Fe", "space_group": "Cmmm", "property": "optical response and colour of a metal", "method": {"name": "r²SCAN", "program": "dft", "known_error": "In our tests on 21 metals, its reflectance near 633 nm missed the measured one by 4 percentage points in the median, but by 19 to 28 in copper, TiN and AuAl₂, and in an earlier test by 38 in VN."}, "notes": ["The spectrum is that of independent particles, without local fields or spin–orbit coupling. The free electrons' damping isn't calculated, but taken as 0.1 eV. The transitions between bands are smeared by 0.1 eV, and their lifetimes, which would smooth peaks and dips, are left out.", "A reflectance is a flat surface's at normal incidence, and the colour is that of its mirror reflection in daylight. They and ε are means over polarisations. The film is free-standing and has that mean ε, and the sunlight is AM1.5G. The sphere is far smaller than the wavelength, and a value for a range is a mean over photon energy.", "These are the figures of the magnetic order that is given, and can change much with that order. The plasma energy and colour can be far off if the moments are false. Its magnetic order, with its orbitals, has less symmetry than the structure, and so adds to any difference between polarisations. Domains, or warmth, would average that part out.", "The lowest plasmon is taken as the first energy at which ε₁ rises through zero with an ε₂ under 2, or under 5 if that zero is sharp. The strongest peak of energy loss can lie far higher. Over 8 eV ε₁ often grazes zero, so the plasmon can be many eV wide, and another zero could have counted. Its energy hasn't been tested against measurement.", "The remaining notes are on the crystal's structure and ground state.", "r²SCAN puts the magnetic metals Cr, Fe and Co too low in energy beside many of their compounds, so one that has been made can seem unstable, most of all where that element is among its competing phases.", "r²SCAN can give a metal moments that are too large, or that the real one lacks, and can choose the wrong order.", "r²SCAN's large moments on Mn made several metals' volumes over 5% too large in our tests."], "caution": "The crystal's structure or ground state is in some doubt; see the notes after the results.", "structure": {"cell": {"a": 5.342, "b": 7.576, "c": 2.67}, "sites": [["Mn", "2a", 0, 0, 0], ["Mn", "4f", 0.25, 0.25, 0.5], ["Fe", "2b", 0.5, 0, 0]], "relaxed_in": "r²SCAN", "starting_structure": "a calculated one from the Alexandria database"}, "values": {"unscreened_plasma_energy_of_free_electrons_eV": 3.24, "least_unscreened_plasma_energy_over_polarisations_eV": 2.73, "polarisation_of_plasmon_and_onset": "along b", "lowest_plasmon_eV": 11.09, "interband_onset_eV": null, "reflectance_percent": {"450 nm": 59, "550 nm": 61, "633 nm": 58, "650 nm": 58}, "permittivity_at_633_nm": {"ε1": 2.6, "ε2": 29}, "interband_ε2": {"0.5 eV": 56, "0.75 eV": 46, "1 eV": 33, "1.25 eV": 28, "1.5 eV": 33, "2 eV": 29, "3 eV": 14, "5 eV": 7.8}, "colour_CIELAB": {"L*": 82, "a*": -2, "b*": 1, "C*": 2}, "sunlight_absorbed_by_an_opaque_piece_percent": 40, "daylight_through_a_10_nm_film_percent": 16, "width_of_hyperbolic_range_eV": 0.0, "absorption_of_a_small_sphere_in_water_um2_per_um3": {"400 to 700 nm": 13, "700 to 1350 nm": 4.2}, "mean_interband_ε2_from_800_to_2500_nm": 37}, "ground_state": {"method": "r²SCAN", "program": "dft", "energy_above_hull_meV_per_atom": 93, "magnetic_order": "antiferromagnetic"}, "notes_on_the_results": {"notes": ["The free electrons' plasma energy is 3.24 eV (2.7 along a, 3.9 along b and 3.0 along c). The plasmon is given for light polarised along b, where the crystal conducts best. That polarisation's ε₁ first rises through zero at 0.59 eV, but with an ε₂ of 42 that is too damped to count as a plasmon. The lowest zero that is sharp, or has little loss, is the plasmon at 11.09 eV.", "For light polarised along b, the ε₂ of the transitions between bands is already over 1 at 0.3 eV, the lowest energy that is looked at, so no onset is given. A clear window, in which it stays under 1 just above the plasmon, is looked for only where the plasmon lies under 5 eV.", "At 633 nm, by axis, ε is 4.4 + 30i along a, −1.4 + 27i along b and 4.8 + 29i along c.", "The absorption of a small sphere of it in water has no strong, clear peak between 0.5 and 5 eV, but rises to 68 μm² per μm³ by 5 eV. The sphere's plasmon needs ε₁ near −3.5 and a small ε₂.", "From 1.60 eV to 2.12 eV, ε₁ is negative for one polarisation and positive for another, and that is the widest of several such stretches. But to count as hyperbolic it has to be larger in size than ε₂ in both, and no such range is 0.05 eV wide. Within that stretch it comes nearest at 2.05 eV, where ε is 2.9 + 31i along a, −2.6 + 27i along b and 1.5 + 30i along c.", "The remaining notes are on the crystal's structure and ground state.", "Another structure of this formula, one built by analogy with a form of FeNi₃, in space group P4/mmm, lies 43 meV per atom below the crystal.", "In its magnetic order, a distortion shifts atoms by up to 0.06 Å, which is averaged out in the structure that is given."]}, "run_times": {"this_property": ["r²SCAN single point with independent-particle optics (8 atoms, 784 k-points, 392-point k-mesh for the optics, 137 bands, k·p interpolation between the k-points, spin-polarised): 2.4 min on 16 vCPUs (AMD EPYC)."]}}